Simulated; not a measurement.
{"formula": "Ag2PSe3", "space_group": "P2_12_12_1", "property": "point defect", "of": {"defect": "Se vacancy", "site": ["Se", "4a", 0.2364, 0.1962, 0.7867]}, "method": {"name": "HSE06 supercell at one k-point, with the atoms held where r²SCAN left them after a search in PBEsol, and corrected for its size", "program": "VASP 6.6.1, with our DFT code for the band gap and the permittivities, and pydefect 0.10.1 for the correction", "known_error": "Seven anion vacancies' levels were 0.5 eV from measured ones on average."}, "notes": ["Charges from +2 to −2 were calculated, in a supercell of 96 atoms whose images lie 13.2 Å apart. There, at one mean-value k-point, away from Γ, VASP relaxed 16 defect structures with PBEsol, and then, with r²SCAN, the best at each charge that the defect held. A relaxation stops, often at its first step in the second functional, once it is predicted to gain under 4 meV more in the first or 8 meV in the second, and that gain is counted. One that runs out of steps may have up to 50 meV left. The size correction (after Kumagai and Oba) uses a static permittivity taken as 11.4 to 14.2 by axis. In our DFT code's perturbation theory with r²SCAN a polar vibration is too near zero in frequency to fix the permittivity, and that vibration is taken as real and very soft. Of three sites it is on the one that is lowest at a charge of 0, by 0.12 and 0.14 eV in PBEsol. Its other charges were started only there, and on another site its levels may differ. Of the six sites that Se has, only three were calculated.", "Only the nearest neighbours are listed, so longer bonds may be left out.", "The remaining notes are on the crystal's structure and ground state.", "r²SCAN puts Cu's and Ag's filled d levels too high, so such a compound's gap is typically 0.6 to 1.1 eV too narrow, and can close."], "structure": {"cell": {"a": 6.583, "b": 11.653, "c": 14.475}, "sites": [["Ag", "4a", 0.0325, 0.1966, 0.1094], ["Ag", "4a", 0.081, 0.3834, 0.6256], ["Ag", "4a", 0.0884, 0.6391, 0.6122], ["Ag", "4a", 0.2279, 0.2883, 0.3715], ["P", "4a", 0.07, 0.0049, 0.4558], ["P", "4a", 0.1112, 0.9707, 0.2991], ["Se", "4a", 0.0831, 0.6753, 0.0367], ["Se", "4a", 0.1103, 0.363, 0.9859], ["Se", "4a", 0.1288, 0.9868, 0.0187], ["Se", "4a", 0.1937, 0.4725, 0.2616], ["Se", "4a", 0.2051, 0.8831, 0.745], ["Se", "4a", 0.2364, 0.1962, 0.7867]], "relaxed_in": "r²SCAN", "starting_structure": "a measured one from the Crystallography Open Database"}, "values": {"host_band_gap_eV": 1.87, "stable_charges": [0, -2], "transition_levels": [{"charges": "0/-2", "above_valence_band_eV": 1.39, "below_conduction_band_eV": 0.48}]}, "ground_state": {"method": "r²SCAN", "program": "our DFT code", "energy_above_hull_meV_per_atom": 0, "magnetic_order": "none"}, "notes_on_the_results": {"notes": ["VASP then ran HSE06 on three of the defect's structures and on the perfect cell, with the atoms held. Those are the states that were stable in r²SCAN or might become so, and the hybrid hasn't tested any other charge. The valence-band top is the perfect cell's highest level, moved by r²SCAN's step from its k-point to the true top, and the gap of 1.9 eV is HSE06's by our DFT code.", "As the Fermi level rises through the gap, the defect's charge goes from 0 to −2. (0/−2) lies 1.39 eV above the valence-band top and 0.48 eV below the conduction-band bottom. It takes more than one electron at once (negative U), and there the charge −1 lies 0.30 eV higher. No positive state was found to be stable in the gap.", "Counting from the valence-band top, the study from r²SCAN's energies, in the same gap, has (0/−2) at 1.29 eV.", "At a charge of 0, its nearest P (at first 2.20 Å away) moves about 0.25 Å inwards, and its nearest Ag (at first 2.68 Å away) moves about 0.3 Å outwards. At a charge of −2, one Se atom nearby moves 1.2 Å, to lie between two empty sites, and then has 4 Ag at 2.56 to 2.72 Å."]}, "run_times": {"this_property": ["Our DFT code, r²SCAN single point (48 atoms, 8 k-points): 75 s on 4 vCPUs (AMD EPYC).", "Our DFT code, HSE06 single point with band energies (48 atoms, 4 k-points, bands at 3 k-points): 8.9 min on 32 vCPUs (Intel Xeon).", "Our DFT code, r²SCAN single point with band energies (48 atoms, 30 k-points, bands at 4 k-points): 68 s on 16 vCPUs (AMD EPYC).", "Our DFT code, r²SCAN DFPT Γ-point phonons, permittivity and Born charges with their ground state (48 atoms, 24 k-points, further k-points of its own for the field's response): 25 min on 16 vCPUs (AMD EPYC).", "pydefect, finite-size charge corrections, 15 runs: 2 to 3 s each on 4 vCPUs, summing to 33 s.", "Its runs, timed or not, include those on the perfect crystal, and the semilocal search for the defect's structures."]}}